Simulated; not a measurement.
{"formula": "VBO3", "space_group": "R-3c", "property": "relaxed structure and ground state", "method": {"name": "revPBE+D3", "program": "dft", "in_general": "The crystal is relaxed with density functional theory in a plane-wave PAW code, using revPBE+D3, with spin. That is revPBE, a GGA functional, with the D3(BJ) correction for dispersion forces. DFT starts from a learned potential's guess (PET-MAD or PET-OMat) where that lies near the starting structure, and from the starting structure too where the guess goes far. A few collinear magnetic orders are tried wherever a moment survives, and the relaxation keeps the starting symmetry unless such an order lowers it. All this is at 0 K, for perfectly ordered crystals, without zero-point energy, spin–orbit coupling or a Hubbard U.", "caveats": ["The ground state's runs didn't search the filling of the open d or f shell, so a state of lower energy, perhaps with a gap, may have been missed."]}, "structure": {"cell": {"a": 4.625, "c": 14.486}, "sites": [["V", "6b", 0, 0, 0], ["B", "6a", 0, 0, 0.25], ["O", "18e", 0.2996, 0, 0.25]], "relaxed_in": "revPBE+D3", "starting_structure": "a measured one from the Crystallography Open Database", "before_relaxation": {"space_group": "R-3c", "cell": {"a": 4.62, "c": 14.509}, "sites": [["V", "6b", 0, 0, 0], ["B", "6a", 0, 0, 0.25], ["O", "18e", 0.3003, 0, 0.25]]}}, "values": {"volume_Å3_per_atom": 8.95, "density_g_per_cm3": 4.07, "formation_energy_eV_per_atom": -2.193, "band_gap_eV": 0.0, "magnetic_order": "ferromagnetic", "net_spin_moment_μB_per_formula_unit": 2.0, "largest_atomic_spin_moment_μB": 1.59}, "measured": ["Measured at an unlisted temperature: a = 4.620 Å and c = 14.509 Å (Huppertz and Haberer, Zeitschrift für Naturforschung B 63, 713, 2008; COD 7209472). That crystal was made under high pressure. The relaxed volume is 0.1% larger. In the measured cell, the relaxed fractional coordinates put every atom within 0.01 Å of its measured place."], "notes_on_the_results": {"notes": ["Relaxed VBO₃: space group R-3c, 10 atoms in the primitive cell, 8.95 Å³ per atom, 4.07 g/cm³", "Neighbours: V has 6 O at 2.02 Å [VO₆ octahedron]. B has 3 O at 1.39 Å. O has 1 B at 1.39 Å and 2 V at 2.02 Å. The shortest V–V distance is 3.60 Å.", "Formation energy: −2.193 eV per atom, from bcc V (space group Im-3m), α-rhombohedral B (space group R-3m) and O₂ molecules.", "Magnetism: ferromagnetic, with a net moment of 2.00 μB per formula unit (μ₀M = 0.521 T). The moments within atomic spheres, whose radii are about 0.4 of each atom's shortest bond and so grow with it, are V 1.59 μB.", "This is the lowest state found from 12 collinear starts. On the structure relaxed from parallel spins, rougher runs with fewer k-points give the states these energies in meV per V, by the share of V–V pairs that are opposed: parallel, 0; 1/6 at 3.60 Å and 1/3 at 4.63 Å, +21; 1/3 at 3.60 Å and 2/3 at 4.63 Å, +38; half at 3.60 Å and 2/3 at 4.63 Å, +46; all at 3.60 Å and none at 4.63 Å, +89. With each relaxed and with the full k-points, the best other state of short period lies 36 meV per V higher. An order that turns over less often, as with two layers up and two down, or unevenly, as with one spin in four, lies closer to parallel spins, at +20 meV per V with the full k-points, but isn't counted as the best other state. The list leaves out further states, from +50 up.", "The V ions lie on a symmetry axis with their d level partly filled. Uniform strains that split it led to no clearly lower state, but no run started from a Jahn–Teller distortion that alternates from ion to ion. So revPBE+D3 could have missed a gap that needs such a distortion, or an order of the orbitals or charges.", "Band gap (revPBE+D3): none, so it is a metal. The density of states at the Fermi level, averaged over about 0.1 eV, is 0.37 per eV per atom. Its spin polarisation is 100%, in favour of the majority spin. It is a half-metal: the minority spin has a gap of 4.09 eV, with the Fermi level 2.73 eV above the gap's lower edge."]}, "run_times": {"this_calculation": ["The learned potential PET-OMat, first guess at the structure, which DFT may not use (10 atoms): 8 s on 4 vCPUs (AMD EPYC).", "revPBE+D3 single point, 15 runs: from 4 s (10 atoms, 200 k-points, spin-polarised, light settings) to 32 s (20 atoms, 100 k-points, spin-polarised, light settings) on 4 vCPUs, summing to 2.8 min.", "revPBE+D3 single point, 4 runs (spin-polarised): from 14 s (40 atoms, 64 k-points, light settings) to 47 s (40 atoms, 400 k-points) on 16 vCPUs, summing to 1.8 min.", "revPBE+D3 relaxation, 5 runs (spin-polarised): from 5 s (10 atoms, 448 k-points, 6 steps) to 67 s (10 atoms, 448 k-points, 7 steps) on 16 vCPUs, summing to 3.1 min.", "revPBE+D3 single point with band energies, 2 runs (10 atoms, 1,600 k-points, spin-polarised): 13 s (bands at 8 k-points) and 15 s (bands at 264 k-points) on 16 vCPUs (AMD EPYC).", "s-dftd3, D3 dispersion energies at several volumes (10 atoms): 1 s on 4 vCPUs (Intel Xeon).", "Together these used 97 vCPU-minutes."]}}